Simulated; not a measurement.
{"formula": "CaCl2·6H2O", "space_group": "P321", "property": "Seebeck coefficient against doping and temperature", "of": {"carriers": "holes"}, "method": {"name": "Boltzmann equation at a constant relaxation time, on r²SCAN's bands with spin–orbit coupling and without rVV10", "program": "The DFT code and BoltzTraP2 26.3.1", "known_error": "In our only tests with gaps over 1 eV in r²SCAN, on three oxides and TiCoSb, whose gaps reach 2.2 eV, it fell short of all 14 measured coefficients, typically by a third."}, "notes": ["BoltzTraP2 interpolated the bands from 78 k-points that symmetry leaves distinct, and misses further points near the edges by about 1 meV.", "Each mass is that of one parabolic band with as many holes and the same conductivity or Seebeck coefficient.", "While one sign of carrier conducts, the coefficient depends on how the relaxation time changes with energy, and not on its length. The second set of values has scattering in proportion to the density of states, which in doped crystals missed measurements by more, nearly always falling short, and sometimes had the wrong sign.", "Doping only moves the Fermi level in the static crystal's bands, which is crude at 10²¹ per cm³. Phonon drag and polarons are left out, and whether the crystal can be so doped or so heated isn't calculated.", "The remaining notes are on the crystal's structure and ground state.", "The gap in r²SCAN+rVV10 is typically 20 to 30% too narrow, by our tests."], "caution": "Some of these results are doubtful; see the notes after them.", "values": {"net_doping_per_cm3": [1e+18, 1e+19, 1e+20, 1e+21], "seebeck_coefficient_microvolt_per_K": {"300 K": [698, 500, 304, 123], "600 K": [765, 566, 368, 171], "900 K": [791, 592, 394, 194]}, "seebeck_coefficient_with_scattering_by_density_of_states_microvolt_per_K": {"300 K": [644, 446, 255, 102], "600 K": [746, 548, 351, 167], "900 K": [784, 586, 388, 192]}, "seebeck_coefficient_by_axis_microvolt_per_K": {"a": {"300 K": [645, 447, 250, 76], "600 K": [709, 511, 312, 115], "900 K": [763, 565, 367, 178]}, "c": {"300 K": [702, 504, 308, 125], "600 K": [767, 568, 370, 173], "900 K": [792, 593, 395, 194]}}, "conductivity_over_relaxation_time_1e18_per_ohm_m_s": {"300 K": [0.011, 0.11, 1.1, 10], "600 K": [0.0094, 0.093, 0.93, 8.6], "900 K": [0.0079, 0.079, 0.78, 7.3]}, "conductivity_over_relaxation_time_by_axis_1e18_per_ohm_m_s": {"a": {"300 K": [0.0011, 0.01, 0.098, 0.59], "600 K": [0.00055, 0.0055, 0.054, 0.4], "900 K": [0.00038, 0.0038, 0.037, 0.3]}, "c": {"300 K": [0.032, 0.32, 3.2, 29], "600 K": [0.027, 0.27, 2.7, 25], "900 K": [0.023, 0.23, 2.3, 21]}}, "fermi_level_below_the_valence_band_top_eV": {"300 K": [-0.15, -0.09, -0.03, 0.06], "600 K": [-0.35, -0.23, -0.11, 0.03], "900 K": [-0.57, -0.39, -0.21, -0.01]}, "conductivity_mass_in_electron_masses": {"300 K": [2.5, 2.5, 2.5, 2.8], "600 K": [3.0, 3.0, 3.0, 3.3], "900 K": [3.6, 3.6, 3.6, 3.8]}, "seebeck_mass_in_electron_masses": {"300 K": [4.9, 4.9, 4.9, 4.7], "600 K": [4.1, 4.1, 4.1, 3.7], "900 K": [3.3, 3.3, 3.3, 3.0]}, "highest_power_factor_over_relaxation_time_1e10_W_per_m_K2_s": {"300 K": 16, "600 K": 25, "900 K": 28}, "doping_at_that_power_factor_per_cm3": {"300 K": 6e+20, "600 K": 9e+20, "900 K": 1e+21}, "seebeck_coefficient_at_that_power_factor_microvolt_per_K": {"300 K": 163, "600 K": 181, "900 K": 194}, "gap_of_these_bands_eV": 5.56}, "structure": {"cell": {"a": 7.796, "c": 3.835}, "sites": [["Ca", "1a", 0, 0, 0], ["O", "3e", 0.3126, 0, 0], ["O", "3f", 0.7867, 0, 0.5], ["H", "6g", 0.0997, 0.4374, 0.8975], ["H", "6g", 0.1137, 0.7674, 0.4731], ["Cl", "2d", "1/3", "2/3", 0.5659]], "relaxed_in": "r²SCAN+rVV10", "starting_structure": "a measured one from the Crystallography Open Database"}, "ground_state": {"method": "r²SCAN+rVV10", "program": "dft", "energy_above_hull_meV_per_atom": 0, "magnetic_order": "none"}, "notes_on_the_results": {"notes": ["The bands have a gap of 5.56 eV, against a gap of 5.56 eV without spin–orbit coupling.", "Within 0.3 eV of their top, the valence bands have maxima at Γ (one valley) and at K (one valley, 0.07 eV lower). Valleys with a barrier of under 15 meV between them count as one.", "The values without an axis are for grains of all orientations side by side. It can conduct under 5% as well in the plane of a and b as it does at best, so the coefficient there is of little use.", "The highest power factor is sought among the dopings of 10¹⁷ to 10²¹ per cm³ that give the coefficient the carriers' own sign, and leave the Fermi level within 0.5 eV of the gap. At 900 K it is still rising at one of those limits."]}, "run_times": {"this_property": ["r²SCAN single point, 2 runs (21 atoms): 7 s (45 k-points) and 17 s (250 k-points) on 4 vCPUs (AMD EPYC).", "r²SCAN single point with band energies (21 atoms, 45 k-points, bands at 65 k-points): 8 s on 16 vCPUs (AMD EPYC).", "r²SCAN single point with band energies (21 atoms, 45 k-points, bands at 3 k-points): 9 s on 4 vCPUs (AMD EPYC).", "r²SCAN+SOC single point with band energies, 3 runs (21 atoms, 45 k-points): from 8 s (bands at 4 k-points) to 23 s (bands at 68 k-points) on 16 vCPUs (AMD EPYC), summing to 52 s.", "BoltzTraP2, band interpolation and Boltzmann transport (21 atoms, 20 bands, 78 irreducible k-points): 10 s on 4 vCPUs (AMD EPYC).", "BoltzTraP2, band interpolation and search for valleys (21 atoms, 20 bands, 78 irreducible k-points): 3 s on 4 vCPUs (AMD EPYC).", "Together these used 19 vCPU-minutes."]}}